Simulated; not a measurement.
{"formula": "ZrZnSb2", "space_group": "P4/mmm", "property": "Mössbauer parameters", "of": {"nucleus": "121Sb"}, "method": {"name": "r²SCAN", "program": "dft", "known_error": "In our tests its isomer shifts missed 16 measured ones by 0.5 mm/s on average, and its quadrupole couplings missed 83 measured ones of various elements, three of them Sb's, by 10% in the median."}, "notes": ["The parameters are for atoms at rest. Velocities are for the γ ray of 37.13 keV. The coupling is eQVzz, for the ground level's tabulated quadrupole moment Q of −543 mb (Stone, IAEA, INDC(NDS)-0833, 2021).", "The isomer shift is against InSb, from the density at the nucleus by a straight line that is fitted to the measured shifts of 16 sites. In our tests that line put InSb itself at +0.47 mm/s, and not at zero. How well it ranks similar crystals hasn't been tested.", "Spin–orbit coupling is left out, which can move the gradients at and beside Sb. In our tests it moved some heavy elements' by next to nothing, and Bi's in Bi₂Se₃ by over half."], "structure": {"cell": {"a": 3.804, "c": 6.048}, "sites": [["Zr", "1a", 0, 0, 0], ["Zn", "1b", 0, 0, 0.5], ["Sb", "2h", 0.5, 0.5, 0.2487]], "relaxed_in": "r²SCAN", "starting_structure": "a calculated one from the Alexandria database"}, "values": {"sites": {"Sb": {"isomer_shift_mm_per_s": -0.82, "quadrupole_coupling_mm_per_s": -9.18, "Vzz_1e21_V_per_m2": 20.9, "asymmetry": 0, "Vzz_axis": "along c (towards a neighbouring Sb)"}}}, "ground_state": {"method": "r²SCAN", "program": "dft", "energy_above_hull_meV_per_atom": 150, "magnetic_order": "none"}, "notes_on_the_results": {"notes": ["By Löwdin's projections, Sb's valence shell holds 1.69 s and 3.65 p electrons, of which the p orbital along the axis of Vzz holds 1.05 electrons, and the two across it 1.30 each on average. These counts move charge from anions to cations, so they compare only between sites with like neighbours, and to about 0.03 electron. In our tests such counts followed large changes of a gradient, but not always those of about 10%. In a few test crystals an s electron was worth about −19 mm/s of shift, and a p electron +1."]}, "run_times": {"this_property": ["r²SCAN single point with electric field gradients (4 atoms, 11,466 k-points): 30 s on 16 vCPUs (Intel Xeon).", "r²SCAN single point with electric field gradients (4 atoms, 4,356 k-points): 34 s on 4 vCPUs (Intel Xeon).", "r²SCAN single point (4 atoms, 2,366 k-points): 30 s on 4 vCPUs (Intel Xeon).", "Together these used 12 vCPU-minutes."]}}